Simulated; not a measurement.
{"material": "Mo(110) on CaWO₄(112) (scheelite structure)", "family": "metal films on oxides and halides", "design": {"metal": "Mo(110)", "substrate": "CaWO4(112)"}, "interface": "Mo(110) on CaWO₄(112) (scheelite structure)", "metal_structure": "bcc", "model": "A clean film on a clean face, at 0 K. It is strained to a common cell with at least six of its atoms to a layer, and never to a smaller one or a multiple of that, even where the two lattices match, so it usually meets the face at many different sites. The work of adhesion is the work to part them, or twice the metal's surface energy if that is less. The contact angle follows from it by the Young–Dupré equation.", "method": "r²SCAN+rVV10 with PAW at 450 eV, in the DFT code. The learned potential PET-MAD searched for the face's reconstruction and the film's placing, and DFT relaxed the lowest that it found, with the ceramic's lower half held and the film's outer layers rigid. There is no dipole correction. Each material's crystal and surface energy, and an insulator's band edges, were calculated once beforehand, and aren't among this design's timed runs.", "check_against_measurements": {"summary": "The work of adhesion was compared with published wetting, mostly read at second hand (Harding 1970, Ogino 1973, Li 1992, Gladkikh 2015, and others). Nearly all is of liquid drops, whose works were divided by 0.78, the median ratio of the liquids' measured tensions to the calculated surface energies. On 46 pairs, changes were 0.73 J/m² off, against 0.84 for predicting none, but changes of substrate alone were no better than predicting none, and Fe, Co and Ni on silica came out about 1 J/m² too low. So the least change is supported only for a change of metal. A single contact angle, fitted to all pairs, does better, at 0.60. Pairs that reacted in the laboratory were left out, though some are allowed here, such as Ti on MgO. The angle was not scored, and the height and the barrier are unchecked. Three pairs that were found later, on Y₂O₃ and BaTiO₃, were missed by 0.4 to 0.6 J/m², and leave those figures nearly as they are. Only 16 of the listed crystals were compared, so the rest are unchecked, as are films of Sb, Bi and compounds.", "properties": {"work of adhesion": {"bar": "missed, with an error in a change of 0.73 J/m² where at most 0.45 was allowed, and 73% of signs right where 80% were needed", "least_change_taken_as_resolved": "0.8 J/m²"}}, "failed": {"a work of adhesion's change between two substrates": "an error in a change of 0.68 J/m², against a bar of 0.45 and 0.60 for predicting no change"}}, "known_limit": "The work to part is the strained film's, while the metal's surface energy is the unstrained one. The contact angle, the cap on the work of adhesion and any interface energy therefore mix the two, and may be biased where the strain changes the film's area by over 5%, as it does in this cell. The size of that bias wasn't calculated.", "warnings": ["There is no Hubbard U, and no spin unless the metal is a magnet, so electrons that pass to the oxide's cations are poorly described."], "work_of_adhesion_J_per_m2": 1.24, "work_to_part_J_per_m2": 1.24, "work_to_part_before_sides_relax_J_per_m2": 2.93, "work_to_part_by_PET_MAD_J_per_m2": 0.66, "given_back_as_sides_relax_J_per_m2": {"film": 0.23, "ceramic": 1.46}, "contact_angle_degrees": 129, "metal_surface_energy_J_per_m2": 3.37, "ceramic_surface_energy_mean_of_both_faces_J_per_m2": 0.85, "first_layer_above_highest_ceramic_atom_angstrom": 1.28, "first_layer_to_nearest_ceramic_atom": {"Mo–O": {"least_angstrom": 2.04, "mean_angstrom": 2.4, "film_atoms": 15, "film_atoms_near_the_least": 12, "near_means_within_angstrom": 0.35}, "Mo–Ca": {"least_angstrom": 3.15, "mean_angstrom": 3.65, "film_atoms": 15, "film_atoms_near_the_least": 6, "near_means_within_angstrom": 0.35}, "Mo–W": {"least_angstrom": 2.76, "mean_angstrom": 3.45, "film_atoms": 15, "film_atoms_near_the_least": 5, "near_means_within_angstrom": 0.35}}, "in_the_top_angstrom_of_a_cell_of_the_bare_face": "2 O", "area_angstrom2": 99.3, "film_principal_strains": [-0.011, -0.0419], "angle_as_laid_between_film_shortest_in_plane_bond_and_face_shortest_repeat_degrees": 0.0, "k_mesh": [4, 2, 1], "electron_barrier_with_HSE06_edges_eV": 1.29, "ceramic_HSE06_gap_on_its_mesh_eV": 5.69, "barrier_range_over_the_middle_atoms_eV": 1.16, "barrier_definition": "The bulk's HSE06 conduction edge, lined up on the electrostatic potential at the slab's middle atoms, less the slab's r²SCAN+rVV10 Fermi level. The range is the span of those atoms' line-ups. That span is between single sites of a thin, relaxed slab, and isn't the mean's error. In 173 test designs the innermost atoms alone moved the mean by at most about 0.25 eV.", "bulk_HSE06_and_r2SCAN_edges_seconds_on_16_CPUs": 57, "crystals": ["CaWO₄ is indexed in I41/a, with a = 5.217 Å, c = 11.261 Å, as DFT relaxed it. It started from the Crystallography Open Database's entry 9009627, which PET-MAD relaxed first."], "structure_relaxed_by_PET_MAD": {"cell_angstrom": [[-7.377, 0.0, 0.0], [0.0, -13.463, 0.0], [0.0, 0.0, 28.66]], "elements": ["O", "O", "O", "O", "O", "O", "O", "O", "Ca", "Ca", "W", "W", "Ca", "Ca", "W", "W", "O", "O", "O", "O", "O", "O", "O", "O", "O", "O", "O", "O", "O", "O", "O", "O", "Ca", "Ca", "Ca", "Ca", "W", "W", "W", "W", "O", "O", "O", "O", "O", "O", "O", "O", "O", "O", "O", "O", "O", "O", "O", "O", "Ca", "Ca", "Ca", "Ca", "W", "W", "W", "W", "O", "O", "O", "O", "O", "O", "O", "O", "Mo", "Mo", "Mo", "Mo", "Mo", "Mo", "Mo", "Mo", "Mo", "Mo", "Mo", "Mo", "Mo", "Mo", "Mo", "Mo", "Mo", "Mo", "Mo", "Mo", "Mo", "Mo", "Mo", "Mo", "Mo", "Mo", "Mo", "Mo", "Mo", "Mo", "Mo", "Mo", "Mo", "Mo", "Mo", "Mo", "Mo", "Mo", "Mo", "Mo", "Mo", "Mo", "Mo", "Mo", "Mo", "Mo", "Mo", "Mo", "Mo", "Mo", "Mo", "Mo", "Mo", "Mo", "Mo", "Mo", "Mo", "Mo", "Mo", "Mo"], "positions_angstrom": [[-1.74, -0.855, 5.5], [-1.74, -7.587, 5.5], [-1.425, -4.587, 6.403], [-1.425, -11.318, 6.403], [-7.004, -2.366, 6.609], [-7.004, -9.097, 6.609], [-5.85, -4.973, 6.784], [-5.85, -11.704, 6.784], [-3.603, -4.145, 7.294], [-3.603, -10.877, 7.294], [-7.329, -4.004, 7.193], [-7.329, -10.735, 7.193], [-5.668, -0.562, 7.32], [-5.668, -7.294, 7.32], [-1.892, -0.667, 7.193], [-1.892, -7.398, 7.193], [-3.421, -6.436, 7.413], [-3.421, -13.168, 7.413], [-2.31, -2.28, 7.883], [-2.31, -9.012, 7.883], [-0.388, -13.437, 7.971], [-0.388, -6.705, 7.971], [-5.164, -2.688, 8.538], [-5.164, -9.42, 8.538], [-0.259, -4.003, 8.974], [-0.259, -10.734, 8.974], [-5.17, -6.694, 9.501], [-5.17, -13.426, 9.501], [-3.374, -4.445, 9.596], [-3.374, -11.176, 9.596], [-2.223, -0.321, 10.017], [-2.223, -7.052, 10.017], [-1.844, -2.698, 10.288], [-1.844, -9.43, 10.288], [0.0, -6.064, 10.288], [0.0, -12.795, 10.288], [-5.533, -2.698, 10.288], [-5.533, -9.43, 10.288], [-3.689, -6.064, 10.288], [-3.689, -12.795, 10.288], [-6.959, -1.685, 10.55], [-7.002, -8.431, 10.672], [-5.891, -4.279, 11.068], [-5.84, -11.038, 10.99], [-4.1, -2.12, 11.205], [-4.032, -8.796, 11.028], [-1.545, -4.735, 11.724], [-1.531, -11.533, 12.039], [-3.979, -6.009, 12.064], [-4.096, -12.828, 12.011], [-1.293, -1.897, 12.646], [-1.48, -8.711, 12.57], [-6.901, -6.472, 12.607], [-6.833, -13.307, 12.982], [-5.845, -2.326, 13.926], [-5.748, -9.101, 12.979], [-5.552, -4.627, 13.385], [-5.483, -11.434, 13.39], [-3.558, -1.34, 13.357], [-3.649, -8.037, 13.24], [-1.92, -4.803, 13.469], [-1.937, -11.209, 13.787], [-7.402, -1.293, 13.835], [-7.248, -8.14, 13.14], [-3.352, -3.781, 13.81], [-3.377, -10.101, 14.035], [-2.226, -6.434, 14.221], [-2.912, -12.713, 14.248], [-0.413, -4.247, 14.308], [-0.218, -10.605, 14.254], [-1.652, -1.729, 15.079], [0.104, -7.814, 14.924], [-10.552, -14.988, 16.518], [-8.003, -13.952, 16.407], [-12.983, -13.133, 16.486], [-10.711, -17.624, 16.408], [-8.155, -16.77, 16.34], [-13.007, -15.734, 16.185], [-10.621, -20.341, 16.302], [-8.106, -19.361, 16.401], [-13.037, -18.501, 16.598], [-10.57, -23.04, 16.273], [-8.204, -22.164, 16.563], [-13.015, -21.141, 16.37], [-10.512, -12.339, 16.337], [-8.043, -24.818, 16.267], [-12.982, -23.911, 16.579], [-11.829, -14.018, 18.654], [-9.356, -13.105, 18.657], [-6.908, -12.232, 18.68], [-11.82, -16.695, 18.649], [-9.36, -15.813, 18.667], [-6.9, -14.93, 18.61], [-11.814, -19.417, 18.648], [-9.36, -18.507, 18.584], [-6.905, -17.578, 18.652], [-11.81, -22.066, 18.624], [-9.384, -21.209, 18.603], [-6.922, -20.312, 18.642], [-11.802, -24.764, 18.639], [-9.383, -23.936, 18.615], [-6.919, -23.002, 18.661], [-10.592, -14.92, 20.937], [-8.132, -14.023, 20.937], [-13.051, -13.126, 20.937], [-10.592, -17.613, 20.937], [-8.132, -16.716, 20.937], [-13.051, -15.818, 20.937], [-10.592, -20.306, 20.937], [-8.132, -19.408, 20.937], [-13.051, -18.51, 20.937], [-10.592, -22.998, 20.937], [-8.132, -22.101, 20.937], [-13.051, -21.203, 20.937], [-10.592, -12.228, 20.937], [-8.132, -24.793, 20.937], [-13.051, -23.896, 20.937], [-11.821, -14.023, 23.16], [-9.362, -13.125, 23.16], [-6.903, -12.228, 23.16], [-11.821, -16.716, 23.16], [-9.362, -15.818, 23.16], [-6.903, -14.92, 23.16], [-11.821, -19.408, 23.16], [-9.362, -18.51, 23.16], [-6.903, -17.613, 23.16], [-11.821, -22.1, 23.16], [-9.362, -21.203, 23.16], [-6.903, -20.306, 23.16], [-11.821, -24.793, 23.16], [-9.362, -23.896, 23.16], [-6.903, -22.998, 23.16]]}, "structure_relaxed_by_DFT": {"cell_angstrom": [[-7.377, 0.0, 0.0], [0.0, -13.463, 0.0], [0.0, 0.0, 28.66]], "elements": ["O", "O", "O", "O", "O", "O", "O", "O", "Ca", "Ca", "W", "W", "Ca", "Ca", "W", "W", "O", "O", "O", "O", "O", "O", "O", "O", "O", "O", "O", "O", "O", "O", "O", "O", "Ca", "Ca", "Ca", "Ca", "W", "W", "W", "W", "O", "O", "O", "O", "O", "O", "O", "O", "O", "O", "O", "O", "O", "O", "O", "O", "Ca", "Ca", "Ca", "Ca", "W", "W", "W", "W", "O", "O", "O", "O", "O", "O", "O", "O", "Mo", "Mo", "Mo", "Mo", "Mo", "Mo", "Mo", "Mo", "Mo", "Mo", "Mo", "Mo", "Mo", "Mo", "Mo", "Mo", "Mo", "Mo", "Mo", "Mo", "Mo", "Mo", "Mo", "Mo", "Mo", "Mo", "Mo", "Mo", "Mo", "Mo", "Mo", "Mo", "Mo", "Mo", "Mo", "Mo", "Mo", "Mo", "Mo", "Mo", "Mo", "Mo", "Mo", "Mo", "Mo", "Mo", "Mo", "Mo", "Mo", "Mo", "Mo", "Mo", "Mo", "Mo", "Mo", "Mo", "Mo", "Mo", "Mo", "Mo"], "positions_angstrom": [[-1.74, -0.855, 5.5], [-1.74, -7.587, 5.5], [-1.425, -4.587, 6.403], [-1.425, -11.318, 6.403], [-7.004, -2.366, 6.609], [-7.004, -9.097, 6.609], [-5.85, -4.973, 6.784], [-5.85, -11.704, 6.784], [-3.603, -4.145, 7.294], [-3.603, -10.877, 7.294], [-7.329, -4.004, 7.193], [-7.329, -10.735, 7.193], [-5.668, -0.562, 7.32], [-5.668, -7.294, 7.32], [-1.892, -0.667, 7.193], [-1.892, -7.398, 7.193], [-3.421, -6.436, 7.413], [-3.421, -13.168, 7.413], [-2.31, -2.28, 7.883], [-2.31, -9.012, 7.883], [-0.388, -13.437, 7.971], [-0.388, -6.705, 7.971], [-5.164, -2.688, 8.538], [-5.164, -9.42, 8.538], [-0.259, -4.003, 8.974], [-0.259, -10.734, 8.974], [-5.17, -6.694, 9.501], [-5.17, -13.426, 9.501], [-3.374, -4.445, 9.596], [-3.374, -11.176, 9.596], [-2.223, -0.321, 10.017], [-2.223, -7.052, 10.017], [-1.844, -2.698, 10.288], [-1.844, -9.43, 10.288], [0.0, -6.064, 10.288], [0.0, -12.795, 10.288], [-5.533, -2.698, 10.288], [-5.533, -9.43, 10.288], [-3.689, -6.064, 10.288], [-3.689, -12.795, 10.288], [-6.972, -1.706, 10.538], [-7.013, -8.424, 10.655], [-5.867, -4.298, 11.018], [-5.828, -11.061, 10.934], [-4.111, -2.097, 11.194], [-4.024, -8.791, 10.995], [-1.504, -4.757, 11.758], [-1.493, -11.614, 11.939], [-4.017, -6.031, 12.042], [-4.092, -12.796, 11.994], [-1.439, -1.537, 12.496], [-1.534, -8.662, 12.47], [-6.919, -6.455, 12.62], [-6.641, -13.443, 12.963], [-5.683, -2.258, 13.976], [-5.756, -9.137, 12.868], [-5.574, -4.558, 13.326], [-5.51, -11.471, 13.327], [-3.574, -1.325, 13.321], [-3.659, -8.012, 13.207], [-1.761, -4.808, 13.578], [-1.952, -11.312, 13.684], [-7.433, -1.409, 13.706], [-7.272, -8.168, 13.022], [-3.315, -3.942, 13.953], [-3.288, -10.075, 13.982], [-2.21, -6.482, 14.33], [-3.113, -12.684, 14.213], [-0.353, -3.558, 13.87], [-0.271, -10.61, 14.201], [-1.806, -1.866, 14.99], [0.072, -7.885, 14.819], [-10.598, -15.074, 16.443], [-8.113, -14.055, 16.252], [-13.039, -13.211, 16.392], [-10.741, -17.721, 16.19], [-8.155, -16.929, 16.059], [-13.058, -15.893, 16.097], [-10.708, -20.483, 16.262], [-8.225, -19.481, 16.085], [-13.104, -18.584, 16.422], [-10.644, -23.14, 16.148], [-8.235, -22.298, 16.452], [-13.12, -21.237, 16.3], [-10.604, -12.401, 16.263], [-8.133, -24.951, 16.179], [-13.077, -23.989, 16.457], [-11.892, -14.14, 18.546], [-9.405, -13.224, 18.552], [-6.945, -12.347, 18.54], [-11.877, -16.83, 18.54], [-9.405, -15.945, 18.505], [-6.96, -15.054, 18.468], [-11.855, -19.51, 18.515], [-9.404, -18.61, 18.432], [-6.97, -17.717, 18.496], [-11.856, -22.191, 18.546], [-9.416, -21.313, 18.49], [-6.956, -20.426, 18.525], [-11.845, -24.878, 18.528], [-9.416, -24.031, 18.518], [-6.95, -23.108, 18.541], [-10.64, -15.031, 20.792], [-8.181, -14.133, 20.792], [-13.099, -13.236, 20.792], [-10.64, -17.723, 20.792], [-8.181, -16.826, 20.792], [-13.099, -15.928, 20.792], [-10.64, -20.416, 20.792], [-8.181, -19.518, 20.792], [-13.099, -18.621, 20.792], [-10.64, -23.108, 20.792], [-8.181, -22.211, 20.792], [-13.099, -21.313, 20.792], [-10.64, -12.338, 20.792], [-8.181, -24.903, 20.792], [-13.099, -24.006, 20.792], [-11.869, -14.133, 23.015], [-9.41, -13.236, 23.015], [-6.951, -12.338, 23.015], [-11.869, -16.826, 23.015], [-9.41, -15.928, 23.015], [-6.951, -15.031, 23.015], [-11.869, -19.518, 23.015], [-9.41, -18.621, 23.015], [-6.951, -17.723, 23.015], [-11.869, -22.211, 23.015], [-9.41, -21.313, 23.015], [-6.951, -20.416, 23.015], [-11.869, -24.903, 23.015], [-9.41, -24.006, 23.015], [-6.951, -23.108, 23.015]]}, "run_times": ["search of a film's placings with PET-MAD (132 atoms): 269 s on 16 vCPUs (AMD EPYC).", "r²SCAN+rVV10 relaxation of a slab, 5 runs (60 to 132 atoms): 56 to 1,472 s each on 16 vCPUs (AMD EPYC).", "r²SCAN+rVV10 levels of a slab (132 atoms): 82 s on 16 vCPUs (AMD EPYC)."]}